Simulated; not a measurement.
{"formula": "YMgPd4Ga2", "space_group": "R-3m", "property": "electric field gradients and quadrupole couplings", "method": {"name": "r²SCAN", "program": "our DFT code", "known_error": "In our tests on 74 crystals, 83 quadrupole couplings of various elements lay typically 10% from the measured ones, and within 25% four times in five, though small ones can be far off."}, "notes": ["The gradients are for atoms at rest. Vzz is the tensor's principal value of largest size. A coupling is the size of eQVzz/h, for the isotope's tabulated quadrupole moment Q (Stone, IAEA, INDC(NDS)-0833, 2021). A site's number counts its element's sites in the structure's order."], "caution": "Some of these results are doubtful; see the notes after them.", "structure": {"cell": {"a": 4.384, "c": 24.097}, "sites": [["Y", "3a", 0, 0, 0], ["Mg", "3b", 0, 0, 0.5], ["Pd", "6c", 0, 0, 0.1273], ["Pd", "6c", 0, 0, 0.395], ["Ga", "6c", 0, 0, 0.2435]], "relaxed_in": "r²SCAN", "starting_structure": "a calculated one from the Alexandria database"}, "values": {"sites": {"Y": {"Vzz_1e21_V_per_m2": -5.01, "asymmetry": 0.0}, "Mg": {"Vzz_1e21_V_per_m2": -0.42, "asymmetry": 0.0, "isotope": "25Mg", "quadrupole_coupling_size_MHz": 2.01, "highest_NQR_line_MHz": 0.604}, "Pd1": {"Vzz_1e21_V_per_m2": 1.6, "asymmetry": 0.0, "isotope": "105Pd", "quadrupole_coupling_size_MHz": 25.5, "highest_NQR_line_MHz": 7.65}, "Pd2": {"Vzz_1e21_V_per_m2": 5.46, "asymmetry": 0.0, "isotope": "105Pd", "quadrupole_coupling_size_MHz": 87.1, "highest_NQR_line_MHz": 26.1}, "Ga": {"Vzz_1e21_V_per_m2": 5.73, "asymmetry": 0.0, "Vzz_axis": "along c (towards a neighbouring Pd)", "isotope": "69Ga", "quadrupole_coupling_size_MHz": 23.7, "highest_NQR_line_MHz": 11.8}}}, "ground_state": {"method": "r²SCAN", "program": "our DFT code", "energy_above_hull_meV_per_atom": 59, "magnetic_order": "none"}, "notes_on_the_results": {"notes": ["By Löwdin's projections, Ga's p orbital along the axis of Vzz holds 0.81 electrons, and the two across it 0.88 each on average. These counts move charge from anions to cations, so they compare only between sites with like neighbours, and to about 0.03 electron. In our tests an imbalance of under 0.2 electron followed the gradient poorly.", "The gradient at Pd1 and Pd2 is what is left of large parts that cancel. In our repeats of gradients over 0.3 × 10²¹ V/m² that passed our other checks, our DFT code's and VASP's sizes differed by over a quarter at 3 of 36 sites of Pd and 12 of 55 of Pt.", "At Y, Mg, Pd1 and Pd2, a coarser mesh of k-points may change the gradient by up to a quarter, or by 0.04 × 10²¹ V/m² where it is small."]}, "run_times": {"this_property": ["Our DFT code, r²SCAN single point with electric field gradients, 2 runs (8 atoms): 10 s (1,728 k-points) and 20 s (3,200 k-points) on 16 vCPUs (AMD EPYC).", "Our DFT code, r²SCAN single point (8 atoms, 722 k-points): 25 s on 4 vCPUs (AMD EPYC).", "Together these used 9.7 vCPU-minutes."]}}